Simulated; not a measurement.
{"formula": "C12H10N2O3", "space_group": "P-1", "property": "spin–orbit splittings at the band edges", "method": {"name": "r²SCAN with spin–orbit coupling", "program": "dft", "known_error": "In our tests on 11 semiconductors with no atom heavier than tellurium, r²SCAN's split-off energies were typically 5% under the measured ones (in Carrier and Wei, arXiv:cond-mat/0403409), while its gaps are usually too narrow, and its spin splittings have had only one test against measurement (Sakano et al., arXiv:1205.3005)."}, "notes": ["The bands, and so the gap, were made self-consistent with spin–orbit coupling, with no atom moved.", "The crystal has an inversion, which with time reversal keeps every level twofold, so no band's spins are split.", "Coordinates of k are in the reciprocal axes of the conventional cell.", "The remaining notes are on the crystal's structure and ground state.", "In a crystal of molecules, the gap in r²SCAN+rVV10 was typically 35 to 45% narrower than by G₀W₀ in our tests."], "values": {"r²SCAN_gap_without_the_coupling_eV": 2.2, "r²SCAN_gap_with_the_coupling_eV": 2.2, "valence_top_at": "zone-boundary point k = (0, 0.5, 0)", "conduction_bottom_at": "near k = (0.21, 0.46, −0.42)", "valence_spin_splitting_meV": 0, "valence_spin_splitting_coefficient_α_eV_Å": 0, "conduction_spin_splitting_meV": 0, "conduction_spin_splitting_coefficient_α_eV_Å": 0}, "structure": {"cell": {"a": 7.101, "b": 8.194, "c": 9.104, "alpha": 103.82, "beta": 97.72, "gamma": 95.49}, "sites": [["C", "2i", 0.07, 0.2613, 0.0055], ["C", "2i", 0.1168, 0.7068, 0.9649], ["C", "2i", 0.1636, 0.5754, 0.8521], ["C", "2i", 0.2249, 0.8627, 0.6034], ["C", "2i", 0.2318, 0.026, 0.5862], ["C", "2i", 0.2474, 0.7314, 0.4807], ["C", "2i", 0.2611, 0.0574, 0.4468], ["C", "2i", 0.2739, 0.7646, 0.3416], ["C", "2i", 0.2809, 0.9277, 0.3196], ["C", "2i", 0.3065, 0.9578, 0.1661], ["C", "2i", 0.363, 0.5936, 0.8644], ["C", "2i", 0.4352, 0.7354, 0.9844], ["H", "2i", 0.0617, 0.4793, 0.7702], ["H", "2i", 0.1852, 0.3559, 0.0823], ["H", "2i", 0.2022, 0.0358, 0.1322], ["H", "2i", 0.2013, 0.838, 0.7118], ["H", "2i", 0.2137, 0.1298, 0.6796], ["H", "2i", 0.244, 0.6027, 0.4931], ["H", "2i", 0.289, 0.6608, 0.2465], ["H", "2i", 0.4482, 0.0268, 0.1735], ["H", "2i", 0.4463, 0.5156, 0.7928], ["H", "2i", 0.4187, 0.207, 0.9683], ["O", "2i", 0.1091, 0.1427, 0.9078], ["O", "2i", 0.2269, 0.3372, 0.5482], ["O", "2i", 0.3179, 0.273, 0.327], ["N", "2i", 0.2688, 0.2338, 0.4399], ["N", "2i", 0.2871, 0.8036, 0.044]], "relaxed_in": "r²SCAN+rVV10", "starting_structure": "a measured one from the Crystallography Open Database"}, "ground_state": {"method": "r²SCAN+rVV10", "program": "dft", "energy_above_hull_meV_per_atom": 357, "magnetic_order": "none"}, "notes_on_the_results": {"notes": ["Without the coupling, neither edge is a threefold level that lies clear of the other bands, so no split-off energy is given.", "The remaining notes are on the crystal's structure and ground state.", "Its volume ends 5% smaller than in the measured structure from which it began. The calculation leaves out thermal and zero-point expansion."]}, "run_times": {"this_property": ["r²SCAN single point, 2 runs (54 atoms): 10 s (24 k-points) and 34 s (96 k-points) on 16 vCPUs (Intel Xeon).", "r²SCAN single point with band energies, 3 runs (54 atoms, 24 k-points): from 16 s (bands at 15 k-points) to 24 s (bands at 93 k-points) on 16 vCPUs (Intel Xeon), summing to 58 s.", "r²SCAN+SOC single point with band energies (54 atoms, 24 k-points, with a search for the band edges over many further k-points): 24 s on 16 vCPUs (AMD EPYC).", "Together these used 34 vCPU-minutes."]}}